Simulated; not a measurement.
{"formula": "Sr2CeTcO6", "space_group": "P2_1/c", "property": "altermagnetism and spin splitting", "method": {"name": "r²SCAN", "program": "dft", "known_error": "Its classing of a given order agreed with a second analysis for all 137 antiferromagnets in our tests, and r²SCAN overstated the largest splitting by 40% in the one metal that we set against photoemission (Yang et al., arXiv:2405.12575)."}, "notes": ["These values belong to the calculated collinear order, which may well not be the real one, and another order would have others.", "The remaining notes are on the crystal's structure and ground state.", "r²SCAN can choose the wrong magnetic order, or give one to a crystal that really has none."], "caution": "The crystal's structure or ground state is in some doubt; see the notes after the results.", "structure": {"cell": {"a": 5.831, "b": 5.897, "c": 10.084, "beta": 124.92}, "sites": [["Sr", "4e", 0.2606, 0.0385, 0.7509], ["Ce", "2a", 0, 0, 0], ["Tc", "2d", 0.5, 0, 0.5], ["O", "4e", 0.1827, 0.0226, 0.2638], ["O", "4e", 0.2679, 0.6997, 0.0426], ["O", "4e", 0.3471, 0.2239, 0.0435]], "relaxed_in": "r²SCAN", "starting_structure": "a calculated one from the Alexandria database"}, "values": {"is_altermagnet": true, "largest_spin_moment_within_a_sphere_μB": 1.66, "wave_type": "d", "mean_splitting_in_the_top_1_eV_of_filled_states_eV": 0.006, "mean_splitting_in_the_bottom_1_eV_of_empty_states_eV": 0.007, "largest_splitting_in_those_filled_states_eV": 0.038, "is_clearly_below_other_sorts_of_order": false, "best_other_order_less_best_altermagnet_meV_per_magnetic_atom": 0.8}, "ground_state": {"method": "r²SCAN", "program": "dft", "energy_above_hull_meV_per_atom": 34, "magnetic_order": "antiferromagnetic"}, "notes_on_the_results": {"notes": ["In the calculated order, spins are opposed in 2/3 of the Tc–Tc pairs at 5.84 Å and in all at 5.87 Å. The real crystal's pattern can be another.", "It is an altermagnet, of d-wave type. No translation or inversion takes one spin's atoms to the other's, but a twofold screw rotation does. So the two spins' bands are split, with a sign that changes across two surfaces through Γ. Of the orders that were searched, the best that isn't an altermagnet lies within 1 meV per Tc of it, which is too close to rank. That compares the best order of each sort on the structure and k-points of the search's rougher runs, and so leaves out what each gains by relaxing. The two oppose about the same shares of the near pairs of spins, so a list of orders by those shares may show them as one. An order that alternates from cell to cell is no altermagnet. For each of the 7 distinct ways to double the cell, the one that is most like this order was also run, with no atom moved from this order's own relaxed structure. The lowest of those, which alternates across the (1 1 −1) planes, lies within 1 meV per Tc of it, which is too close to rank. The energy that is given for the best other order counts the lowest of the doubled cells too.", "The splittings leave out spin–orbit coupling, and are between each band and the same band of the other spin at its k-point. A mean splitting is over a mesh of 251 k-points that is skewed to keep off the planes where symmetry allows no splitting. The largest splitting found in the top 1 eV of the filled states is 0.038 eV, between −0.37 and −0.33 eV from the valence top, at a point near k = (0.14, 0.14, 0.11). Bands are paired in order of energy, which understates a splitting where they cross. Here k is in the reciprocal axes of the conventional cell.", "The remaining notes are on the crystal's structure and ground state.", "Without a U, the gap in r²SCAN of a compound with moments on an open d shell can be several times too narrow."]}, "run_times": {"this_property": ["r²SCAN single point with band energies (20 atoms, 150 k-points, bands at 125 k-points, spin-polarised): 81 s on 16 vCPUs (Intel Xeon).", "r²SCAN single point, 8 runs (spin-polarised): from 23 s (20 atoms, 64 k-points) to 78 s (40 atoms, 32 k-points) on 16 vCPUs (Intel Xeon), summing to 6.2 min.", "Together these used 2.0 vCPU-hours."]}}